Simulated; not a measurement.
{"material": "amorphous Si₉₅Ge₅ oxide", "nominal_atomic_percent": {"Ge": 1.67, "O": 66.67, "Si": 31.67}, "how_its_cells_were_made": "The learned potential PET-MAD-S 1.6 cooled 6 melts of about 99 atoms (starting temperature 3800 to 4500 K) at 83 to 99 K/ps, with its pressure corrected to DFT's, to 45% of their starting temperature, and then to 300 K in a few ps. VASP, in r²SCAN+rVV10 without spin, then relaxed each glass's atoms and volume at 0 K. Springs kept the hot anions from pairing. So fast a quench leaves more disorder than a real glass has, and the composition may really crystallise or unmix.", "cell": "Number 1 of 6. One cell's values scatter about the glass's.", "atoms_in_the_cell": {"Ge": 2, "O": 66, "Si": 31}, "structure": {"method": "A learned potential's quench, last relaxed in r²SCAN+rVV10 by our DFT code.", "cubic_cell_side_angstrom": 11.514, "positions_angstrom": {"Ge": [[4.02, 3.85, 4.98], [5.24, 5.6, 3.55]], "O": [[4.2, 4.79, 8.74], [10.51, 10.66, 0.64], [5.35, 6.09, 1.91], [10.71, 10.07, 9.7], [11.11, 8.61, 3.98], [3.36, 0.35, 1.42], [3.47, 9.37, 0.49], [5.41, 3.83, 3.86], [2.64, 0.83, 6.27], [0.87, 8.94, 11.38], [0.02, 3.44, 3.61], [1.99, 2.63, 8.02], [7.76, 6.66, 0.76], [4.15, 7.4, 8.92], [7.64, 0.21, 0.33], [0.12, 6.69, 7.41], [2.65, 6.14, 7.13], [6.68, 8.56, 8.99], [0.18, 1.48, 5.35], [8.27, 9.75, 7.37], [9.46, 5.39, 7.43], [2.15, 0.66, 3.7], [3.8, 5.6, 4.6], [4.49, 11.37, 10.64], [0.8, 0.93, 1.45], [4.21, 1.28, 8.42], [5.19, 2.34, 10.75], [7.84, 2.7, 11.04], [6.21, 4.68, 11.39], [10.65, 9.23, 6.44], [11.3, 6.4, 2.58], [9.07, 7.62, 2.74], [9.27, 7.65, 8.6], [7.77, 9.29, 1.31], [9.31, 0.83, 9.93], [7.78, 11.43, 2.95], [7.97, 4.98, 5.38], [10.85, 5.84, 9.7], [1.63, 10.04, 2.17], [2.01, 5.9, 9.67], [5.54, 7.28, 11.13], [4.22, 2.99, 6.49], [10.19, 0.03, 7.59], [0.73, 5.49, 0.35], [9.8, 1.61, 0.92], [9.07, 11.0, 5.23], [7.44, 7.35, 6.68], [10.08, 6.33, 4.92], [1.06, 5.37, 5.2], [2.62, 1.79, 10.42], [9.31, 1.89, 4.17], [1.05, 10.52, 5.28], [2.07, 7.43, 1.64], [1.45, 7.98, 5.68], [10.25, 3.68, 5.79], [0.35, 1.01, 9.4], [5.61, 10.64, 1.51], [5.83, 5.18, 6.7], [9.85, 8.22, 0.14], [10.43, 11.49, 3.01], [1.92, 5.0, 2.64], [2.46, 3.23, 4.5], [6.46, 6.09, 9.01], [6.52, 3.56, 8.92], [0.67, 3.59, 10.05], [6.28, 6.67, 4.46]], "Si": [[4.28, 10.79, 0.62], [1.99, 0.12, 2.21], [1.35, 4.31, 3.99], [3.22, 6.08, 8.64], [10.38, 7.22, 3.59], [6.24, 6.15, 0.55], [8.65, 1.34, 11.3], [10.85, 9.42, 11.19], [7.91, 8.28, 7.93], [4.14, 1.33, 10.05], [0.33, 9.1, 5.34], [9.08, 0.31, 3.85], [2.01, 8.93, 1.04], [1.14, 6.11, 1.77], [6.89, 6.09, 5.84], [5.67, 7.41, 9.52], [10.53, 0.1, 9.17], [10.69, 2.57, 4.71], [5.76, 4.83, 8.28], [10.31, 6.43, 8.3], [3.26, 1.93, 7.27], [1.31, 6.51, 6.33], [9.55, 10.4, 6.65], [7.22, 10.78, 1.56], [9.51, 5.09, 5.84], [10.78, 0.45, 1.5], [8.64, 7.95, 1.22], [6.45, 3.32, 10.54], [0.69, 5.19, 10.3], [1.38, 2.26, 9.49], [1.49, 0.54, 5.16]]}}, "density": {"method": "The volume that VASP's r²SCAN+rVV10 gave after the learned potential's quench.", "known_error": "It was 4% from the measured density (root mean square) in 45 oxide glasses and dense films.", "g_per_cm3": 2.25}, "thermal_conductivity": {"method": "Calculated by the harmonic theory of Allen and Feldman, in r²SCAN+rVV10 without spin, by our plane-wave PAW DFT code. That relaxed the cell's atoms again at its volume, to 0.003 eV/Å, and found its force constants by perturbation theory, at 500 eV and Γ. They were interpolated to 4×4×4 wavevectors, with the long-ranged forces of the Born charges. A mode's diffusivity sums its couplings to the others by the heat flux, and we gave that sum's delta function a Gaussian's standard deviation of 1.5 meV, which is four spacings of the lower half of the modes. The modes have Bose–Einstein statistics, and the structure is frozen at every temperature. Anharmonicity, the long free paths of sound waves, any electrons' heat and a film's interfaces are left out.", "known_error": "It usually reads low, and it failed its check on films. For about 55 bulk oxide glasses at room temperature, it gave a median 0.8 of the measured value, and 0.65 to 1.1 for eight in ten. About a quarter of those were measured as diffusivities, which we multiplied by our own heat capacities. For 19 oxide and nitride films the median was 0.8 too, but that range was 0.5 to 1.6, and it predicted the changes between one laboratory's films no better than assuming none. In–Zn and In–Ga–Zn oxides read 0.45 to 0.75, and no oxide of Hf or Zr could be checked. Other temperatures are nearly unchecked, and the cold values can be much lower still, as Si₃N₄'s was at 100 K.", "at_300_k_w_per_m_k": 0.913, "along_x_y_and_z_at_300_k_w_per_m_k": [0.956, 0.808, 0.977], "by_temperature_w_per_m_k": {"100 K": 0.462, "150 K": 0.639, "200 K": 0.76, "250 K": 0.848, "300 K": 0.913, "400 K": 1.0, "500 K": 1.06, "600 K": 1.1}}, "dielectric_response": {"method": "Perturbation theory in r²SCAN+rVV10 by our DFT code, on a shifted 2×2×2 mesh, with the ions' part from the harmonic modes at Γ. One soft mode can dominate that part in a cell.", "known_error": "These weren't themselves checked against measurements. In 356 oxide cells both constants were a median 2% above those of a method in VASP, whose static constant erred by about 25% against measured oxides. That one was 1.6 to 1.8 times too high for five of nine films with much La or Zr, and only 0.4 to 0.6 of the four highest measured constants, those of Nb₂O₅, SrTa₂O₆, LaLuO₃ and a bismuth borate.", "electronic_dielectric_constant": 2.13, "static_dielectric_constant": 3.73, "mean_born_charges_e": {"Ge": 2.84, "O": -1.59, "Si": 3.21}}, "run_times": ["r²SCAN+rVV10 relaxation, perturbation theory with a field and Allen–Feldman sums in our DFT code (99 atoms): 465 s on 16 vCPUs (AMD EPYC)."]}